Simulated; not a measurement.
{"molecule": "Nb(NMe2)3", "what": "How tris(dimethylamido)niobium ionises, takes up an electron and breaks into ions, in the gas", "formula": "C6H18N3Nb", "ligands": {"NMe2": "dimethylamido"}, "about": "Each species is calculated as one molecule in vacuum, in its lowest form found. Molecules are chosen to fill series, and some have never been made.", "series": ["The ions of M(NMe2)3, in the gas", "The ions of NbX3, in the gas", "The ions of Nb(NMe2)ₙ, in the gas", "Ions by the loss of NMe2 from M(NMe2)3, in the gas", "Ions by the loss of X from NbX3, in the gas", "Ions by the loss of NMe2 from Nb(NMe2)ₙ, in the gas"], "method": {"program": "PySCF 2.15.1, with density fitting. Our own code converges most of its orbitals, by direct minimisation, moves the atoms, and does some of its sums in a faster order.", "structures": "Relaxed in ωB97X-D3(BJ) and def2-TZVP (def2-SVP on C and H past 12 atoms), with core potentials beyond Kr, and with diffuse s and p functions for an anion. Differences of its forces gave the harmonic vibrations. Hirshfeld's charges and spins rest on spherical, spin-restricted Hartree–Fock atoms in their ground configurations, with fractional fillings.", "search": "A neutral's shapes, conformers and spins were searched with the learned potential OrbMol-v2, and then with DFT. Each ion was relaxed in its likely spins, first in def2-SVP, from the neutral's structure, from forms that the potential proposed and, with up to 8 atoms, from stretched and bent ones. NMe2⁺ also started with a hydrogen moved on to the radical's N, O or S. An ion is given in the lowest form that any start reached, even if its bonds changed. Other isomers weren't searched for, and may lie lower.", "energies": "Differences of single points on those structures, with all electrons and scalar relativity (X2C), in x2c-TZVPPall with diffuse s, p and d functions (on H, x2c-TZVPall with a diffuse s). Each electronic state is the lowest found in ωB97X-D3(BJ), and the other methods start from it. Open shells are unrestricted, and so is a singlet where that was found to lower it. The main method is ωB97M-V, whose VV10 term is added after convergence, and B2GP-PLYP is a double hybrid. Each species has the spin that is lowest in ωB97M-V, unless all three other functionals put another lower. PBE0, and r²SCAN more so, tend to spread a hole or an extra electron too widely, which makes such ions too stable. An anion counts only if it holds its electron, in ωB97M-V and at its own structure, since the energy of one that doesn't depends on the basis.", "shared_terms": "Every method's value includes the same spin–orbit shift, from two-component X2C with Boettger's screening, in a split-valence basis, with 30% exact and 70% non-collinear Slater exchange, whose spin part is scaled where a transition metal's spin would otherwise change. In tests that scaling itself lowered a state by up to 0.14 eV (2% of an ionisation energy), and which states had it isn't recorded. The shift can also miss much of a degenerate level's lowering, which matters most in small radicals of heavy metals. Adiabatic values and thresholds are for 0 K, with the same unscaled zero-point energies. Vertical ones have none. An affinity is positive where the anion lies below the neutral.", "neutrals_whose_search_was_refined_in_PBE0-D3(BJ)_in_dft": ["Nb(NMe2)3", "NMe2"]}, "checks_against_measurements": ["On 24 measured vertical ionisation energies of transition metals' compounds (d⁰ and d¹⁰ halides and oxides, metallocenes and two carbonyls), ωB97M-V is off by a mean of 0.22 eV (2.3%), which passes the limit of 5% that was set beforehand, as do its trends. It had no case like this one, so this counts as unchecked.", "On 23 measured adiabatic ionisation energies of transition metals' compounds (small oxides, carbonyls, Cp compounds and three monofluorides), ωB97M-V is off by a mean of 0.22 eV (2.9%), which passes the limit of 5% that was set beforehand, as do its trends. It had no case like this one, so this counts as unchecked.", "On 36 measured adiabatic electron affinities of transition metals' compounds (mostly oxides and carbonyls, with only two halides), ωB97M-V is off by a mean of 0.20 eV (9.8%), which passes the limit of 12% that was set beforehand, as do its trends. It had no case like this one, so this counts as unchecked.", "On 14 measured vertical detachment energies (two thirds of them of metal halides' closed-shell anions), ωB97M-V is off by a mean of 0.13 eV (2.7%), but that is too few to judge. It gave no value for 1 more. Its mean signed error is -2.0%, and its largest is 0.22 eV. Its differences between related molecules are 17% off, and 5 of the 5 that are clearly not zero have the right sign. The other methods' mean errors are PBE0-D3(BJ) 11.1% on 14, r²SCAN-D4 15.0% on 14, B2GP-PLYP-D3(BJ) 5.4% on 14, CCSD(T) 1.2% on 14.", "On 16 measured thresholds of dissociative ionisation (of halomethanes, three hydrides and three carbonyls), ωB97M-V is off by a mean of 0.25 eV (2.1%), which passes the limit of 3% that was set beforehand, as do its trends. It had no case like this one, so this counts as unchecked.", "Vertical affinities and the other thresholds have no check of their own."], "check_of_the_search": "120 of these molecules, of up to 25 atoms, were drawn at random and calculated again from other starts, with twice the search. Of 63 main-group ones, 59 kept their ionisation energies and adiabatic affinity within 0.05 eV (about 0.5% of an ionisation energy), and in 1 a value changed by over 0.2 eV or only one search found the ion. Of 57 with a transition metal, 54 kept their ionisation energies and adiabatic affinity within 0.05 eV (about 0.5% of an ionisation energy), and in none a value changed by over 0.2 eV or only one search found the ion.", "check_in_a_second_code": "Psi4 1.11 repeated ωB97M-V's single points for 56 small molecules drawn at random, from its own first guess and with no search for the electronic state. Of 99 adiabatic ionisation energies and affinities, 88 agree within 0.02 eV (about 0.2% of an ionisation energy, or 1% of an affinity), and 9 differ by over 0.1 eV. In 8 of those Psi4's total energies are the higher, as they would be if it stopped in a higher state. The median difference is 0.3 meV. ", "doubts": ["Some of these results are doubtful; see the notes after them."], "ionisation": {"vertical_ionisation_energy": {"eV": {"ωB97M-V": 5.89, "PBE0-D3(BJ)": 5.84, "r²SCAN-D4": 5.73, "B2GP-PLYP-D3(BJ)": 5.68}, "agreement": "They agree on its sign, and span 0.21 eV (4% of ωB97M-V's).", "of_which_eV": {"spin–orbit": 0.0}}, "adiabatic_ionisation_energy": {"eV": {"ωB97M-V": 5.11, "PBE0-D3(BJ)": 5.06, "r²SCAN-D4": 4.96, "B2GP-PLYP-D3(BJ)": 4.87}, "agreement": "They agree on its sign, and span 0.24 eV (5% of ωB97M-V's).", "of_which_eV": {"zero-point": 0.1, "spin–orbit": 0.0}}, "the_ion's_relaxation_from_the_neutral's_structure_in_ωB97M-V_eV": -0.88, "the_orbital_that_is_emptied_in_ωB97M-V": {"percent_on": {"Nb 4d": 83, "Nb 5s": 6}, "rms_radius_Å": 1.5, "without_that_electron_it_is_a": "doublet"}}, "attachment": {"adiabatic_electron_affinity": {"eV": {"ωB97M-V": 0.22, "PBE0-D3(BJ)": 0.27, "r²SCAN-D4": 0.23, "B2GP-PLYP-D3(BJ)": 0.13}, "agreement": "They agree on its sign, and span 0.14 eV (64% of ωB97M-V's).", "of_which_eV": {"zero-point": 0.13, "spin–orbit": 0.0}}, "anion's_vertical_detachment_energy": {"eV": {"ωB97M-V": 0.98, "PBE0-D3(BJ)": 1.11, "r²SCAN-D4": 1.1, "B2GP-PLYP-D3(BJ)": 0.95}, "agreement": "They agree on its sign, and span 0.16 eV (16% of ωB97M-V's).", "of_which_eV": {"spin–orbit": -0.03}}, "the_extra_electron's_orbital_in_the_relaxed_anion_in_ωB97M-V": {"percent_on": {"Nb 4d": 95}, "rms_radius_Å": 1.4, "without_that_electron_it_is_a": "triplet"}, "notes": ["At the neutral's structure, Nb(NMe2)3⁻ isn't bound in these calculations, so no vertical affinity is given."]}, "breaking": {"a_threshold_is": "The least energy that an electron has to bring, for two parts at rest in their lowest forms. An ion can appear later than that, since no barrier or rate of breaking is calculated, and attachment happens only at the molecule's resonances, which aren't calculated either. A negative threshold means that the step gives out energy. To break a bond into neutrals or an ion pair, an electron usually has to excite the molecule first, which can take several eV more than the energy given. Only the breaks that are listed were calculated, and another, such as one within a ligand or the loss of H2 or HX, may need less.", "breaks": [{"parts": [{"species": "Nb(NMe2)2", "name": "bis(dimethylamido)niobium", "spins": {"Nb(NMe2)2": "quartet", "Nb(NMe2)2⁺": "triplet", "Nb(NMe2)2⁻": "triplet"}, "in_ωB97M-V_eV": {"adiabatic ionisation energy": 5.64, "adiabatic electron affinity": 0.36}}, {"species": "NMe2", "name": "dimethylaminyl radical", "spins": {"NMe2": "doublet", "NMe2⁺": "singlet", "NMe2⁻": "singlet"}, "in_ωB97M-V_eV": {"adiabatic ionisation energy, to NMe2⁺ (rearranged)": 5.76, "adiabatic electron affinity": 0.47}, "notes": ["NMe2⁺ has 1 stretched or broken C–H bond (1.97 Å) and 1 new N–H contact at a bonding distance (1.02 Å).", "In the search's def2-SVP, the lowest form with the neutral's bonds is a triplet 3.2 eV higher, which may not be a minimum."]}], "thresholds": [{"bond dissociation energy at 0 K": "Nb(NMe2)3 → Nb(NMe2)2 + NMe2", "eV": {"ωB97M-V": 3.38, "PBE0-D3(BJ)": 3.25, "r²SCAN-D4": 3.17, "B2GP-PLYP-D3(BJ)": 3.48}, "agreement": "They agree on its sign, and span 0.31 eV (9% of ωB97M-V's).", "of_which_eV": {"zero-point": -0.11, "spin–orbit": 0.0}}, {"dissociative ionisation": "e⁻ + Nb(NMe2)3 → Nb(NMe2)2⁺ + NMe2 + 2 e⁻", "eV": {"ωB97M-V": 9.02, "PBE0-D3(BJ)": 8.86, "r²SCAN-D4": 8.71, "B2GP-PLYP-D3(BJ)": 8.97}, "agreement": "They agree on its sign, and span 0.31 eV (3% of ωB97M-V's).", "of_which_eV": {"zero-point": -0.07, "spin–orbit": 0.0}, "dissociation_energy_of_Nb(NMe2)3⁺_into_these_in_ωB97M-V_eV": 3.91}, {"dissociative ionisation": "e⁻ + Nb(NMe2)3 → Nb(NMe2)2 + NMe2⁺ (rearranged) + 2 e⁻", "eV": {"ωB97M-V": 9.14, "PBE0-D3(BJ)": 9.14, "r²SCAN-D4": 9.16, "B2GP-PLYP-D3(BJ)": 9.21}, "agreement": "They agree on its sign, and span 0.07 eV (1% of ωB97M-V's).", "of_which_eV": {"zero-point": 0.04, "spin–orbit": 0.0}, "dissociation_energy_of_Nb(NMe2)3⁺_into_these_in_ωB97M-V_eV": 4.03}, {"dissociative attachment": "e⁻ + Nb(NMe2)3 → Nb(NMe2)2⁻ + NMe2", "eV": {"ωB97M-V": 3.02, "PBE0-D3(BJ)": 3.1, "r²SCAN-D4": 3.04, "B2GP-PLYP-D3(BJ)": 3.34}, "agreement": "They agree on its sign, and span 0.32 eV (11% of ωB97M-V's).", "of_which_eV": {"zero-point": -0.16, "spin–orbit": 0.0}, "dissociation_energy_of_Nb(NMe2)3⁻_into_these_in_ωB97M-V_eV": 3.24}, {"dissociative attachment": "e⁻ + Nb(NMe2)3 → Nb(NMe2)2 + NMe2⁻", "eV": {"ωB97M-V": 2.91, "PBE0-D3(BJ)": 2.85, "r²SCAN-D4": 2.77, "B2GP-PLYP-D3(BJ)": 3.02}, "agreement": "They agree on its sign, and span 0.25 eV (9% of ωB97M-V's).", "of_which_eV": {"zero-point": -0.19, "spin–orbit": 0.0}, "dissociation_energy_of_Nb(NMe2)3⁻_into_these_in_ωB97M-V_eV": 3.13}, {"ion pair": "e⁻ + Nb(NMe2)3 → Nb(NMe2)2⁺ + NMe2⁻ + e⁻", "eV": {"ωB97M-V": 8.55, "PBE0-D3(BJ)": 8.47, "r²SCAN-D4": 8.31, "B2GP-PLYP-D3(BJ)": 8.51}, "agreement": "They agree on its sign, and span 0.24 eV (3% of ωB97M-V's).", "of_which_eV": {"zero-point": -0.15, "spin–orbit": 0.0}}]}], "notes": ["In ωB97M-V the lowest dissociative ionisation here is e⁻ + Nb(NMe2)3 → Nb(NMe2)2⁺ + NMe2 + 2 e⁻, at 9.02 eV. It's the lowest in the other methods too.", "In ωB97M-V the lowest dissociative attachment here is e⁻ + Nb(NMe2)3 → Nb(NMe2)2 + NMe2⁻, at 2.91 eV. It's the lowest in the other methods too."]}, "structures": [{"species": "Nb(NMe2)3", "spin": "triplet", "⟨S²⟩_in_ωB97M-V": 2.01, "spins_relaxed": ["singlet", "triplet"], "electronic_energies_of_other_low_spins_over_this_one_eV": {"singlet": {"ωB97M-V": 0.15, "PBE0-D3(BJ)": 0.34, "r²SCAN-D4": 0.33, "B2GP-PLYP-D3(BJ)": 0.1}}, "in_ωB97X-D3(BJ)": {"parts": [{"part": "Nb", "count": 1, "Hirshfeld_charge_e": 0.55, "Hirshfeld_spin": 1.79}, {"part": "NMe2", "count": 2, "distances_Å": {"Nb–N": 1.982}, "Hirshfeld_charge_e": -0.17, "Hirshfeld_spin": 0.07}, {"part": "NMe2", "count": 1, "distances_Å": {"Nb–N": 1.996}, "Hirshfeld_charge_e": -0.22, "Hirshfeld_spin": 0.1}], "angles_degrees": {"N–Nb–N": [110, 111, 124]}, "zero_point_energy_eV": 6.671, "atoms_Å": "Nb 0.000 0.000 0.000; C 2.553 -0.328 -1.173; N 1.184 -0.750 -1.401; C 1.045 -1.798 -2.383; H 2.992 0.184 -2.050; H 2.596 0.400 -0.336; H 3.213 -1.175 -0.898; H -0.010 -2.105 -2.462; H 1.640 -2.695 -2.117; H 1.376 -1.467 -3.387; C 1.519 -0.013 2.647; N 0.518 -0.650 1.815; C 0.077 -1.921 2.356; H 2.414 -0.653 2.788; H 1.127 0.228 3.655; H 1.852 0.936 2.194; H -0.386 -1.801 3.357; H -0.677 -2.377 1.694; H 0.913 -2.642 2.465; C -2.679 -0.180 -1.393; N -1.969 0.100 -0.160; C -2.855 0.325 0.968; H -1.966 -0.350 -2.217; H -3.334 0.663 -1.687; H -3.315 -1.082 -1.304; H -2.269 0.499 1.884; H -3.512 -0.550 1.147; H -3.506 1.205 0.806"}}, {"species": "Nb(NMe2)3⁺", "spin": "doublet", "⟨S²⟩_in_ωB97M-V": 0.76, "spins_relaxed": ["doublet", "quartet"], "starts_relaxed": {"by the learned potential": 32, "by DFT": 3}, "in_ωB97X-D3(BJ)": {"parts": [{"part": "Nb", "count": 1, "Hirshfeld_charge_e": 0.78, "Hirshfeld_spin": 0.97}, {"part": "NMe2", "count": 3, "distances_Å": {"Nb–N": 1.917}, "Hirshfeld_charge_e": 0.07, "Hirshfeld_spin": 0.01}], "angles_degrees": {"N–Nb–N": [119]}, "zero_point_energy_eV": 6.77, "atoms_Å": "Nb 0.000 0.000 0.000; C 2.520 -0.223 -1.233; N 1.133 0.138 -1.541; C 0.922 0.536 -2.927; H 3.196 0.638 -1.359; H 2.610 -0.589 -0.195; H 2.854 -1.044 -1.888; H -0.109 0.882 -3.080; H 1.122 -0.307 -3.609; H 1.600 1.365 -3.187; C 2.074 0.661 2.228; N 0.769 0.232 1.741; C -0.189 -0.075 2.807; H 2.568 -0.150 2.788; H 1.958 1.529 2.898; H 2.720 0.964 1.393; H -0.420 0.820 3.408; H -1.133 -0.466 2.388; H 0.214 -0.860 3.467; C -2.332 -0.175 -1.561; N -1.894 0.208 -0.216; C -2.973 0.674 0.645; H -1.492 -0.591 -2.145; H -2.744 0.689 -2.110; H -3.099 -0.965 -1.502; H -2.579 1.030 1.606; H -3.700 -0.135 0.832; H -3.501 1.513 0.164"}}, {"species": "Nb(NMe2)3⁻", "spin": "quartet", "⟨S²⟩_in_ωB97M-V": 3.76, "spins_relaxed": ["doublet", "quartet"], "electronic_energies_of_other_low_spins_over_this_one_eV": {"doublet": {"ωB97M-V": 0.1, "PBE0-D3(BJ)": 0.18, "r²SCAN-D4": 0.11, "B2GP-PLYP-D3(BJ)": 0.19}}, "starts_relaxed": {"by the learned potential": 56, "by DFT": 4}, "in_ωB97X-D3(BJ)": {"parts": [{"part": "Nb", "count": 1, "Hirshfeld_charge_e": 0.39, "Hirshfeld_spin": 2.51}, {"part": "NMe2", "count": 3, "distances_Å": {"Nb–N": 2.086}, "Hirshfeld_charge_e": -0.46, "Hirshfeld_spin": 0.16}], "angles_degrees": {"N–Nb–N": [120]}, "zero_point_energy_eV": 6.545, "atoms_Å": "Nb 0.000 0.000 0.000; C 0.214 -0.759 -3.036; N 0.611 0.145 -1.990; C 1.487 1.166 -2.501; H -0.330 -0.248 -3.868; H -0.457 -1.539 -2.637; H 1.082 -1.281 -3.510; H 1.787 1.856 -1.693; H 2.425 0.749 -2.944; H 1.013 1.782 -3.303; C -1.779 2.317 1.136; N -1.736 0.970 0.631; C -3.051 0.385 0.621; H -0.768 2.759 1.140; H -2.431 2.988 0.524; H -2.170 2.376 2.181; H -3.009 -0.648 0.233; H -3.512 0.338 1.638; H -3.771 0.950 -0.019; C 0.950 -2.504 1.634; N 1.133 -1.103 1.361; C 2.206 -0.563 2.154; H 1.861 -3.111 1.410; H 0.699 -2.708 2.704; H 0.127 -2.911 1.022; H 2.339 0.511 1.939; H 2.024 -0.661 3.252; H 3.185 -1.064 1.957"}}], "notes_on_the_results": {"doubts": ["The doublet of Nb(NMe2)3⁻ lies too close to its quartet to be sure of its spin.", "In the reference determinant of B2GP-PLYP-D3(BJ), Nb(NMe2)2⁻ is a mixture of spins (⟨S²⟩ is 2.59, against 2.00 for a pure triplet), which makes B2GP-PLYP-D3(BJ) less sure."]}, "run_times": ["ωB97X-D3(BJ) relaxations of a neutral species, with its vibrations, and its single points in four functionals and with spin–orbit coupling, and its ions at that structure, its Hartree–Fock orbitals and its dipole in small fields, in PySCF (28 atoms): 3,112 s on 16 vCPUs (AMD EPYC).", "search over the ions' shapes, conformers and spins, with the learned potential OrbMol-v2, 3 runs (9 to 28 atoms): 78 to 406 s each on 4 vCPUs (AMD EPYC).", "ωB97X-D3(BJ) relaxations of a cation, with its vibrations, and its single points in four functionals and with spin–orbit coupling, in PySCF (28 atoms): 2,024 s on 16 vCPUs (AMD EPYC).", "ωB97X-D3(BJ) relaxations of an anion, with its vibrations, and its single points in four functionals and with spin–orbit coupling, in PySCF (28 atoms): 3,406 s on 16 vCPUs (AMD EPYC).", "search over shapes, conformers and spins, with the learned potential OrbMol-v2 (19 atoms): 130 s on 4 vCPUs (AMD EPYC).", "ωB97X-D3(BJ) relaxations of a neutral species, with its vibrations, and its single points in four functionals and with spin–orbit coupling, and its ions at that structure, its Hartree–Fock orbitals and its dipole in small fields, in PySCF (19 atoms): 2,899 s on 8 vCPUs (AMD EPYC).", "ωB97X-D3(BJ) relaxations of a cation, with its vibrations, and its single points in four functionals and with spin–orbit coupling, in PySCF (19 atoms): 1,875 s on 8 vCPUs (AMD EPYC).", "ωB97X-D3(BJ) relaxations of an anion, with its vibrations, and its single points in four functionals and with spin–orbit coupling, in PySCF (19 atoms): 2,178 s on 8 vCPUs (AMD EPYC).", "ωB97X-D3(BJ) relaxations of a neutral species, with its vibrations, and its single points in four functionals and with spin–orbit coupling, and its ions at that structure, its Hartree–Fock orbitals and its dipole in small fields, in PySCF (9 atoms): 333 s on 4 vCPUs (AMD EPYC).", "ωB97X-D3(BJ) relaxations of a cation, with its vibrations, and its single points in four functionals and with spin–orbit coupling, in PySCF (9 atoms): 185 s on 4 vCPUs (Intel Xeon).", "ωB97X-D3(BJ) relaxations of an anion, with its vibrations, and its single points in four functionals and with spin–orbit coupling, in PySCF (9 atoms): 236 s on 4 vCPUs (AMD EPYC)."]}